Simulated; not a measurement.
{"formula": "Re6IrPd", "space_group": "P-6m2", "property": "optical response and colour of a metal", "method": {"name": "r²SCAN", "program": "dft", "known_error": "In our tests on 21 metals, its reflectance near 633 nm missed the measured one by 4 percentage points in the median, but by 19 to 28 in copper, TiN and AuAl₂, and in an earlier test by 38 in VN."}, "notes": ["The spectrum is that of independent particles, without local fields or spin–orbit coupling. The free electrons' damping isn't calculated, but taken as 0.1 eV. The transitions between bands are smeared by 0.1 eV, and their lifetimes, which would smooth peaks and dips, are left out.", "A reflectance is a flat surface's at normal incidence, and the colour is that of its mirror reflection in daylight. They and ε are means over polarisations. The film is free-standing and has that mean ε, and the sunlight is AM1.5G. The sphere is far smaller than the wavelength, and a value for a range is a mean over photon energy. The dip is the lowest clear local minimum from 390 to 750 nm, and its place is only rough.", "The lowest plasmon is taken as the first energy at which ε₁ rises through zero with an ε₂ under 2, or under 5 if that zero is sharp. The strongest peak of energy loss can lie far higher. Over 8 eV ε₁ often grazes zero, so the plasmon can be many eV wide, and another zero could have counted. Its energy hasn't been tested against measurement."], "values": {"unscreened_plasma_energy_of_free_electrons_eV": 4.98, "least_unscreened_plasma_energy_over_polarisations_eV": 4.61, "polarisation_of_plasmon_and_onset": "along c", "lowest_plasmon_eV": 14.17, "interband_onset_eV": null, "reflectance_percent": {"450 nm": 59, "550 nm": 54, "633 nm": 55, "650 nm": 55}, "permittivity_at_633_nm": {"ε1": 12, "ε2": 28}, "dip_in_reflectance": {"wavelength_nm": 530, "reflectance_percent": 54}, "interband_ε2": {"0.5 eV": 52, "0.75 eV": 55, "1 eV": 45, "1.25 eV": 34, "1.5 eV": 33, "2 eV": 28, "3 eV": 35, "5 eV": 18}, "colour_CIELAB": {"L*": 79, "a*": 1, "b*": -3, "C*": 4}, "sunlight_absorbed_by_an_opaque_piece_percent": 40, "daylight_through_a_10_nm_film_percent": 15, "width_of_hyperbolic_range_eV": 0.0, "absorption_of_a_small_sphere_in_water_um2_per_um3": {"400 to 700 nm": 6.6, "700 to 1350 nm": 3.8}, "mean_interband_ε2_from_800_to_2500_nm": 44}, "structure": {"cell": {"a": 5.534, "c": 4.385}, "sites": [["Re", "3j", 0.5061, 0.4939, 0], ["Re", "3k", 0.8263, 0.1737, 0.5], ["Ir", "1a", 0, 0, 0], ["Pd", "1d", "1/3", "2/3", 0.5]], "relaxed_in": "r²SCAN", "starting_structure": "a calculated one from the Open Quantum Materials Database"}, "ground_state": {"method": "r²SCAN", "program": "dft", "energy_above_hull_meV_per_atom": 0, "magnetic_order": "none"}, "notes_on_the_results": {"notes": ["The free electrons' plasma energy is 4.98 eV (4.6 across c and 5.7 along c). The plasmon is given for light polarised along c, where the crystal conducts best. That polarisation's ε₁ first rises through zero at 1.25 eV, but with an ε₂ of 43 that is too damped to count as a plasmon. The lowest zero that is sharp, or has little loss, is the plasmon at 14.17 eV.", "Up to 8 eV, the mean ε₂ of the transitions between bands has a local peak of 37 at 3.2 eV. For light polarised along c, the ε₂ of the transitions between bands is already over 1 at 0.3 eV, the lowest energy that is looked at, so no onset is given. A clear window, in which it stays under 1 just above the plasmon, is looked for only where the plasmon lies under 5 eV.", "At 633 nm, depending on the polarisation, it reflects 54% across c and 57% along c, a contrast of 4 points by the unrounded values.", "The absorption of a small sphere of it in water has no strong, clear peak between 0.5 and 5 eV, but rises to 28 μm² per μm³ by 5 eV. The sphere's plasmon needs ε₁ near −3.5 and a small ε₂.", "From 1.41 eV to 1.58 eV, ε₁ is negative for one polarisation and positive for another, and that is the widest of several such stretches. But to count as hyperbolic it has to be larger in size than ε₂ in both, and no such range is 0.05 eV wide. Within that stretch it comes nearest at 1.48 eV, where ε is 9.3 + 32i across c and −2.0 + 40i along c."]}, "run_times": {"this_property": ["r²SCAN single point with independent-particle optics (8 atoms, 640 k-points, 141 bands, k·p interpolation between the k-points): 3.2 min on 4 vCPUs (Intel Xeon)."]}}